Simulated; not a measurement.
{"formula": "NbSeCl3", "space_group": "P2/c", "property": "point defect", "of": {"defect": "Cl vacancy", "site": ["Cl", "4g", 0.3612, 0.2905, 0.0673]}, "method": {"name": "HSE06 supercell at one k-point, with the atoms held where r²SCAN+rVV10 left them after a search in PBEsol, and corrected for its size", "program": "VASP 6.6.1, with our DFT code for the band gap and the permittivities, and pydefect 0.10.1 for the correction", "known_error": "Seven anion vacancies' levels were 0.5 eV from measured ones on average."}, "notes": ["Charges from +3 to −1 were calculated, in a supercell of 80 atoms whose images lie 13.4 Å apart. There, at one mean-value k-point, away from Γ, VASP relaxed nine defect structures with PBEsol, and then, with r²SCAN+rVV10, the best at each charge that the defect held. A relaxation stops, often at its first step in the second functional, once it is predicted to gain under 4 meV more in the first or 8 meV in the second, and that gain is counted. One that runs out of steps may have up to 50 meV left. The size correction (after Kumagai and Oba) uses a static permittivity of 4.6 to 8.7 by axis. Of three sites it is on the one that is lowest at a charge of +1, by 0.41 and 0.57 eV in PBEsol. Its other charges were started only there, and on another site its levels may differ."], "caution": "The crystal's structure or ground state is in some doubt; see the notes after the results.", "structure": {"cell": {"a": 6.255, "b": 6.715, "c": 11.932, "beta": 98.67}, "sites": [["Nb", "4g", 0.0732, 0.145, 0.1459], ["Se", "4g", 0.1719, 0.429, 0.3016], ["Cl", "4g", 0.1563, 0.1793, 0.5446], ["Cl", "4g", 0.2508, 0.0507, 0.8046], ["Cl", "4g", 0.3612, 0.2905, 0.0673]], "relaxed_in": "r²SCAN+rVV10", "starting_structure": "a measured one from the Crystallography Open Database"}, "values": {"host_band_gap_eV": 1.81, "stable_charges": [1, 0], "transition_levels": [{"charges": "+1/0", "above_valence_band_eV": 0.64, "below_conduction_band_eV": 1.17}]}, "ground_state": {"method": "r²SCAN+rVV10", "program": "our DFT code", "energy_above_hull_meV_per_atom": 0, "magnetic_order": "none"}, "notes_on_the_results": {"notes": ["VASP then ran HSE06 on two of the defect's structures and on the perfect cell, with the atoms held. Those are the states that were stable in r²SCAN or might become so, and the hybrid hasn't tested any other charge. The valence-band top is the perfect cell's highest level, moved by r²SCAN's step from its k-point to the true top, and the gap of 1.8 eV is HSE06's by our DFT code.", "As the Fermi level rises through the gap, the defect's charge goes from +1 to 0. (+1/0) lies 0.64 eV above the valence-band top and 1.17 eV below the conduction-band bottom. No negative state was found to be stable in the gap.", "Counting from the valence-band top, the study from r²SCAN+rVV10's energies, in the same gap, has (+1/0) at 0.75 eV.", "At a charge of +1, its nearest Nb (at first 2.36 Å away) moves about 0.35 Å outwards. At a charge of 0, with one unpaired electron and 85% of the atoms' spin on one Nb, its nearest Nb (at first 2.36 Å away) moves about 0.3 Å outwards.", "The remaining notes are on the crystal's structure and ground state.", "At its size, the gap in r²SCAN+rVV10 is typically 20 to 40% too narrow, by our tests, and can be under half the real one."]}, "run_times": {"this_property": ["Our DFT code, r²SCAN single point (20 atoms, 24 k-points): 12 s on 4 vCPUs (AMD EPYC).", "Our DFT code, r²SCAN single point (20 atoms, 90 k-points): 11 s on 16 vCPUs (AMD EPYC).", "Our DFT code, r²SCAN single point with band energies, 2 runs (20 atoms, 24 k-points): 15 s (bands at 33 k-points) and 19 s (bands at 76 k-points) on 16 vCPUs (AMD EPYC).", "Our DFT code, r²SCAN single point with band energies (20 atoms, 24 k-points, bands at 8 k-points): 16 s on 4 vCPUs (AMD EPYC).", "Our DFT code, HSE06 single point with band energies (20 atoms, 36 k-points, bands at 2 k-points): 4.6 min on 32 vCPUs (AMD EPYC).", "Our DFT code, r²SCAN single point with band energies (20 atoms, 50 k-points, bands at 4 k-points): 8 s on 16 vCPUs (AMD EPYC).", "Our DFT code, r²SCAN DFPT Γ-point phonons, permittivity and Born charges with their ground state (20 atoms, 48 k-points, further k-points of its own for the field's response): 2.5 min on 16 vCPUs (AMD EPYC).", "pydefect, finite-size charge corrections, 10 runs: 2 to 3 s each on 4 vCPUs (AMD EPYC), summing to 26 s.", "Its runs, timed or not, include those on the perfect crystal, and the semilocal search for the defect's structures."]}}